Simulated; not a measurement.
{"step": "HCl* → Cl* + H*", "covered_by": "Cl*, 8 in the cell, or 7.9 a nm²", "face": "Ru(0001)", "about": "Part of a network of reactions for the thermal atomic layer deposition of Ru on itself. The slab was cut from the crystal at rev-vdW-DF2's lattice (a = 2.711, c = 4.276 Å), and is 6.4 Å thick, with its lowest 50% of atoms held. In rev-vdW-DF2's tests of this slab with Cl, CO and an adatom, a finer k-mesh than the energies' moved an energy of adsorption by up to 0.01 eV (0.5%), a wider cell (where the site was the same) by 0.01 eV (0.6%), and more held layers by 0.07 eV (3.3%), where the percentages are of those energies' mean size.", "method": "Plane-wave PAW DFT in our DFT code. rev-vdW-DF2 made the structures and vibrations, from starts that learned potentials proposed, and r²SCAN+rVV10, optB88-vdW and RPBE are single points on those structures. optB88-vdW is close kin to rev-vdW-DF2, so their agreement shows little. RPBE has no dispersion, so it binds large fragments too weakly, to the slab and to each other. A star marks what is adsorbed. Energies are electronic, with no zero-point energy unless they say so. PET-MAD ran with D3 dispersion. The slab is Ru64, with its lowest 32 atoms held, in a cell of 1.02 nm² by 22.5 Å, with a dipole correction. Its k-mesh is 2×2 shifted for structures and 3×3 shifted for energies, which are extrapolated from a Gaussian smearing of 0.2 eV. Each energy had a search for lower electronic states. rev-vdW-DF2's also tested for a magnet, and the other methods have spin only where it found one. In a bond or a structure the slab's atoms are marked (s) and the layer's (l), and z is from the slab's highest atom under the layer alone. Atoms count as bonded within 1.22 times the sum of their covalent radii plus 0.1 Å, and hollows of different stacking aren't told apart. Wavenumbers are with the slab held still, so by the reduced mass the stretch of a bond to one of its atoms is too low, by up to about half where that atom is much the lighter. The layer is held still too, so the stretch of a heavy atom's bond to one of its light atoms can be several times too low. The layer's copies are spectators, and whatever the equation names is added to them. Every structure has that same count, which stay whole on the slab but are arranged anew, and its energy is taken against the layer alone, as its own search arranged it, which needn't be the lowest way. What is added can squeeze the spectators into the rest of a small cell, which can cost more than on a wide face at this coverage. Only a metal atom that is added, bare or in a complex, may bond to spectators, and not if one of its ligands is their like. Any other bond to one counts as another species, and so as another step. Whether such a layer would form, or last at a process's temperature, isn't tested here. Each reactant and product is at its lowest found, in a cell of its own with the whole layer.", "the_layer_alone_in_rev-vdW-DF2": {"copies_by_their_bonds": {"Cl to 3 Ru": 8}}, "search": "The learned potential PET-MAD began 18 scans and 40 guesses with the bonds half made, tried tops in 64 further arrangements of the spectators, and refined the lowest. DFT tried 3 of its lowest paths, and a lower one may exist. Moves between sites, of the spectators too, are taken to be faster than the step.", "known_errors": ["Against 15 barriers of small molecules on Ru, Rh, Ir and NiAl, derived from measurements (three are those of functionals that match molecular beams, one of them RPBE), the mean absolute error was 0.41 eV (46% of the mean size) in rev-vdW-DF2, 0.50 (55%) in r²SCAN+rVV10, 0.35 (39%) in optB88-vdW and 0.16 (18%) in RPBE. On average rev-vdW-DF2 put the 7 from the gas 0.56 eV (77%) too low, the 5 splittings on the surface 0.29 eV (31%) too low and the 3 recombinations 0.28 eV (22%) too high. In rev-vdW-DF2, 29 differences between them of over 0.2 eV (0.87 on average) were 58% off, and 86% had the right sign. So rev-vdW-DF2 missed our pass mark (0.2 eV and 25%, with differences under 50% off and 85% right in sign). RPBE met it. Trends between faces are barely tested. No measured case had a halogen, a precursor or a large ligand, or was on Mo or a silicide.", "That check is of clean faces. Among spectators only two values were checked, water's binding among O on Ru and CO's barrier to burning among O on Rh (with 0.44 of a layer, against the measured 0.5), and the mean absolute error was 0.18 eV (20% of the mean size) in rev-vdW-DF2, 0.33 (37%) in r²SCAN+rVV10, 0.18 (21%) in optB88-vdW and 0.27 (30%) in RPBE. These are too few for a pass.", "A lower arrangement may exist. A fragment that is no step's reactant has seldom had such a start.", "Of 161 random states and tops on covered faces, a search twice as long from another seed found one lower by over 0.1 eV for 29 (18%), by 1.12 eV at most, and only a higher one for 25. It found one for 1 of the 2 that had none.", "In 14 random cases with no spin in the narrower cells, VASP's r²SCAN+rVV10 gave the saddles' heights over their two ends within 0.008 eV of this program's on average (1.0% of their mean size), and 0.04 eV at worst."], "outcome": "The top is a saddle that was converged on DFT's forces, with a negative curvature along its mode. DFT relaxations from its two sides gave the structures before and after it. Those could stop at 0.05 eV/Å, so either may be a shelf and no true minimum.", "top_above_the_reactants_eV": {"covered": {"rev-vdW-DF2": 0.47, "r²SCAN+rVV10": 0.42, "optB88-vdW": 0.48, "RPBE": 0.95, "range": "0.53 eV, 91% of their mean size (0.06 eV without RPBE)"}, "clean": {"rev-vdW-DF2": 0.14, "r²SCAN+rVV10": 0.19, "optB88-vdW": 0.12, "RPBE": -0.08}}, "top_above_the_free_molecule_eV": {"covered": {"rev-vdW-DF2": 0.3, "r²SCAN+rVV10": 0.25, "optB88-vdW": 0.27, "RPBE": 1.03, "range": "0.78 eV, 169% of their mean size (0.05 eV without RPBE)", "signs": "agree"}, "clean": {"rev-vdW-DF2": -0.22, "r²SCAN+rVV10": -0.28, "optB88-vdW": -0.25, "RPBE": 0.04}}, "top_above_the_products_eV": {"covered": {"rev-vdW-DF2": 0.66, "r²SCAN+rVV10": 0.69, "optB88-vdW": 0.66, "RPBE": 0.58, "range": "0.11 eV, 17% of their mean size (0.03 eV without RPBE)"}, "clean": {"rev-vdW-DF2": 2.15, "r²SCAN+rVV10": 2.37, "optB88-vdW": 2.04, "RPBE": 1.71}}, "reaction_energy_eV": {"covered": {"rev-vdW-DF2": -0.19, "r²SCAN+rVV10": -0.27, "optB88-vdW": -0.18, "RPBE": 0.37, "range": "0.64 eV, 253% of their mean size (0.09 eV without RPBE)", "signs": "differ, but only by RPBE's"}, "clean": {"rev-vdW-DF2": -2.01, "r²SCAN+rVV10": -2.18, "optB88-vdW": -1.92, "RPBE": -1.79}}, "rise_of_the_top_from_the_clean_face_eV": {"rev-vdW-DF2": 0.53, "r²SCAN+rVV10": 0.54, "optB88-vdW": 0.52, "RPBE": 0.98, "range": "0.46 eV, 72% of their mean size (0.02 eV without RPBE)", "signs": "agree"}, "rates": {"about": "By transition-state theory, at kT/h over the highest in free energy of the top and the two sides, with no tunnelling, diffusion or count of equivalent paths. Where two fragments meet, a constant is per site, and is to be multiplied by both coverages. The adsorbate's atoms vibrate harmonically on a rigid slab, with imaginary modes and those under 50 cm⁻¹ raised to that, which understates the entropy of what is loosely bound. They leave out the layer's own vibrations and the entropy of its arrangements.", "°C": [200, 300, 400], "forward": {"rev-vdW-DF2_zero_point_change_to_the_top_eV": -0.1, "rev-vdW-DF2_prefactor_over_the_top_at_300_°C_per_s": "6.6e+11", "log10_rate_constant_per_s": {"rev-vdW-DF2": [7.8, 8.6, 9.1], "r²SCAN+rVV10": [8.3, 8.9, 9.4], "optB88-vdW": [7.7, 8.5, 9.0], "RPBE": [2.7, 4.3, 5.5], "range": [5.6, 4.6, 3.9], "range_without_RPBE": [0.6, 0.4, 0.4]}}, "backward": {"rev-vdW-DF2_zero_point_change_to_the_top_eV": -0.11, "rev-vdW-DF2_prefactor_over_the_top_at_300_°C_per_s": "4.1e+13", "log10_rate_constant_per_s": {"rev-vdW-DF2": [7.7, 8.8, 9.6], "r²SCAN+rVV10": [7.3, 8.5, 9.4], "optB88-vdW": [7.6, 8.7, 9.5], "RPBE": [8.5, 9.5, 10.2], "range": [1.2, 1.0, 0.8], "range_without_RPBE": [0.4, 0.3, 0.2]}}, "from_the_gas": {"about": "Of an ideal gas that is trapped at every collision, and then either leaves or takes this step, on 15 sites a nm². It assumes a free way to where the path begins, which may be a ready hole in the layer, so the real chance may be orders of magnitude lower.", "collisions_per_site_and_s_at_10_Pa": [13000.0, 12000.0, 11000.0], "log10_chance_per_collision_if_the_way_in_is_free": {"rev-vdW-DF2": [-4.9, -4.3, -3.9], "r²SCAN+rVV10": [-4.3, -3.9, -3.5], "optB88-vdW": [-4.5, -4.0, -3.6], "RPBE": [-12.6, -10.7, -9.3], "range": [8.3, 6.8, 5.8], "range_without_RPBE": [0.6, 0.4, 0.4]}}}, "in_rev-vdW-DF2": {"apart": {"HCl*": "it lies clear of the slab", "Cl*": "Cl to 3 Ru", "H*": "H to 3 Ru"}, "along_the_path": {"before": {"eV_against_the_top_on_the_structures_mesh": -0.2, "parting_Cl1–H2_Å": 1.31, "bonded": "Cl to 1 Ru"}, "top": {"eV_against_the_top_on_the_structures_mesh": 0.0, "parting_Cl1–H2_Å": 1.47, "bonded": "Cl to 1 Ru"}, "after": {"eV_against_the_top_on_the_structures_mesh": -0.45, "parting_Cl1–H2_Å": 2.34, "bonded": "Cl to 1 Ru; H to 3 Ru"}}, "at_the_top": {"bonds_to_the_slab_Å": {"Cl1–Ru(s)": [2.5]}, "own_bonds_Å": {"Cl1–H2": 1.47}, "bader_charge_e": -0.11, "bader_charges_e": {"Cl1": -0.3, "H2": 0.19}, "work_function_eV": {"the_layer_alone": 5.5, "with_it": 5.74}, "wavenumbers_cm-1": "420i 99 115 205 243 1179", "to_the_nearest_spectators_Å": ["H2–Cl(l) 2.77", "Cl1–Cl(l) 3.34", "Cl1–Cl(l) 3.58"], "structure_Å": "Cl1 0.00 0.00 2.46; H2 0.79 0.80 1.52; Ru(s) -0.19 -0.26 -0.02; Cl(l) 1.85 3.32 2.01; Cl(l) -1.69 -2.88 2.27; Cl(l) -3.51 0.57 2.05"}}, "notes": ["HCl* is bound differently on the clean face (Cl to 1 Ru), so the two faces' values are of unlike states.", "The clean face's top is no saddle.", "Where a top lies below the reactants or the products, the barrier is only the rise to the higher of those."], "doubts": ["Some of these results are doubtful; see the notes after them."], "notes_on_the_results": {"doubts": ["In rev-vdW-DF2 2 of 5 starts of HCl* on the clean face didn't stay as they were. The lowest of those became Cl* + H*, 1.99 eV below the given state, which may be short-lived."]}, "run_times": ["a search for a fragment's layers with the learned potential PET-MAD (77 atoms): 969 s on 16 vCPUs (AMD EPYC).", "anneals by molecular dynamics, and relaxations with a learned potential, and not DFT (72 atoms): 105 s on one shared H100.", "relaxations with a learned potential, and not DFT (72 atoms): 1 s on one shared H100.", "rev-vdW-DF2 relaxation of a slab in our DFT code, 4 runs (72 atoms): 48 to 94 s each on 16 vCPUs (AMD EPYC).", "rev-vdW-DF2 single point on a slab in our DFT code, with a search for lower electronic states, 3 runs (72 to 74 atoms): 43 to 252 s each on 16 vCPUs (AMD EPYC, Intel Xeon).", "a search for a fragment's poses with the learned potential PET-MAD (66 atoms): 140 s on 16 vCPUs (AMD EPYC).", "a search for a step's saddles with the learned potential PET-MAD, 2 runs (66 to 74 atoms): 926 to 1,494 s each on 16 vCPUs (AMD EPYC, Intel Xeon).", "a search for a fragment's poses among spectators with the learned potential PET-MAD (74 atoms): 234 s on 16 vCPUs (AMD EPYC).", "rev-vdW-DF2 search for a saddle and its ends in our DFT code, with the learned potential PET-MAD choosing the steps (74 atoms): 1,140 s on 16 vCPUs (AMD EPYC).", "r²SCAN+rVV10 single point on a slab in our DFT code, with a search for lower electronic states, 2 runs (72 to 74 atoms): 103 to 215 s each on 16 vCPUs (AMD EPYC, Intel Xeon).", "optB88-vdW single point on a slab in our DFT code, with a search for lower electronic states, 2 runs (72 to 74 atoms): 39 to 56 s each on 16 vCPUs (AMD EPYC, Intel Xeon).", "RPBE single point on a slab in our DFT code, with a search for lower electronic states, 2 runs (72 to 74 atoms): 30 to 46 s each on 16 vCPUs (AMD EPYC).", "rev-vdW-DF2 force constants of an adsorbate by finite differences in our DFT code (74 atoms): 493 s on 16 vCPUs (Intel Xeon)."]}